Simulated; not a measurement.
{"step": "SiBr4* → SiBr3* + Br*", "face": "ScSi(010)", "about": "Part of a network of reactions for the thermal atomic layer deposition of ScSi on itself. The slab was cut from the crystal at rev-vdW-DF2's lattice (a = 3.975, b = 9.870, c = 3.658 Å), and is 7.6 Å thick, with its lowest 50% of atoms held and Sc and Si outermost. In rev-vdW-DF2 it had the lowest surface energy of 26 endings of 9 low-index faces that aren't polar, each in its smallest cell, at chemical potentials midway between those of the film's equilibria with its two neighbouring solids. In rev-vdW-DF2's tests of this slab with Cl, CO and an adatom, a finer k-mesh than the energies' moved an energy of adsorption by up to 0.01 eV (0.6%), a wider cell (where the site was the same) by 0.007 eV (0.3%), and more held layers by 0.02 eV (1.1%), where the percentages are of those energies' mean size. Its low work function can bring the program's warning of density in the vacuum, but 7.5 Å more vacuum moved the energies of HN(CH₃)₂, CH₃ and Br by at most 0.001 eV (0.1% of their binding).", "method": "Plane-wave PAW DFT in our DFT code. rev-vdW-DF2 made the structures and vibrations, from starts that learned potentials proposed, and r²SCAN+rVV10, optB88-vdW and RPBE are single points on those structures. optB88-vdW is close kin to rev-vdW-DF2, so their agreement shows little, and RPBE has no dispersion, so it binds large fragments too weakly. A star marks what is adsorbed. Each fragment is alone in its cell on a clean face, where a film that grows is crowded and rough. Energies are electronic, with no zero-point energy unless they say so. The slab is Sc32Si32, with its lowest 32 atoms held, in a cell of 1.16 nm² by 27.5 Å, with a dipole correction. Its k-mesh is 2×2 shifted for structures and 3×3 for energies, which are extrapolated from a Gaussian smearing of 0.2 eV. Each energy had a search for lower electronic states. rev-vdW-DF2's also tested for a magnet, and the other methods have spin only where it found one. Wavenumbers are with the slab held still, so by the reduced mass the stretch of a bond to one of its atoms is too low, by up to about half where that atom is much the lighter. Reactants and products are each at their lowest found, and apart, from runs that aren't among those timed here. For a metal complex that any cycle doses, a whole silane, H2, O2, O3 and N2O, that is only among the forms in which it lands from the gas. Free molecules and solids were relaxed in rev-vdW-DF2 too, in cells and meshes of their own, and each method has one cutoff for them and the slab. Atoms count as bonded within 1.22 times the sum of their covalent radii plus 0.1 Å, and hollows of different stacking aren't told apart.", "search": "The learned potential PET-MAD began 36 scans and 80 guesses with the bonds half made, and refined the lowest, which it also tried at 24 other places. Another learned potential climbed from 32 copies of the lowest tops. DFT tried 2 of the lowest paths, and a lower one may exist. Moves between sites and conformers are taken to be faster than the step. One calculator jumped between all these structures, which is the likely cause of any warning on its trajectory's energy.", "known_errors": ["Against 15 barriers of small molecules on Ru, Rh, Ir and NiAl, derived from measurements (three are those of functionals that match molecular beams, one of them RPBE), the mean absolute error was 0.41 eV (46% of the mean size) in rev-vdW-DF2, 0.50 (55%) in r²SCAN+rVV10, 0.35 (39%) in optB88-vdW and 0.16 (18%) in RPBE. On average rev-vdW-DF2 put the 7 from the gas 0.56 eV (77%) too low, the 5 splittings on the surface 0.29 eV (31%) too low and the 3 recombinations 0.28 eV (22%) too high. In rev-vdW-DF2, 29 differences between them of over 0.2 eV (0.87 on average) were 58% off, and 86% had the right sign. So rev-vdW-DF2 missed our pass mark (0.2 eV and 25%, with differences under 50% off and 85% right in sign). RPBE met it. Trends between faces are barely tested. No measured case had a halogen, a precursor or a large ligand, or was on Mo or a silicide.", "A random 162 steps were searched again on PET-MAD alone, about three times as hard and from another seed. In rev-vdW-DF2 its top was over 0.1 eV lower (about 14% of a typical barrier) in 24, and that much higher in 11. Only 10 of the lower ones were converged saddles that lead to the products, and those were at most 0.5 eV lower.", "As a test of the program alone, VASP made r²SCAN+rVV10 single points on the same structures for 1099 steps of smaller fragments without spin. Its barriers differed from our DFT code's by a mean 0.004 eV (0.6% of their mean size), and by at most 0.03."], "outcome": "On the lowest proposed path DFT found no saddle, and its start relaxed straight to the products. The top is no stationary point: DFT relaxed it with its reacting coordinates held where PET-MAD's path was highest, and with springs on any other bond within the adsorbate that was about to part. Its distances from the slab were held too, as a first relaxation slid away from that point or was otherwise unsound.", "in_rev-vdW-DF2": {"apart": {"Br*": "Br to 2 Sc", "SiBr3*": "Br to 2 Sc; Si to 1 Sc; Br to 1 Sc"}, "along_the_path": {"top": {"eV_against_the_top_on_the_structures_mesh": 0.0, "parting_Si2–Br3_Å": 2.32, "bonded": "Br to 1 Sc"}, "after": {"eV_against_the_top_on_the_structures_mesh": -4.36, "parting_Si2–Br3_Å": 4.09, "bonded": "Si to 2 Sc and 1 Si; Br to 2 Sc (×3)"}}, "at_the_top": {"bonds_to_the_slab_Å": {"Br3–Sc(s)": [2.89]}, "own_bonds_Å": {"Br1–Si2": 2.25, "Si2–Br3": 2.32, "Si2–Br4": 2.29, "Si2–Br5": 2.25}, "bader_charge_e": -0.46, "bader_charges_e": {"Br1": -0.61, "Si2": 2.07, "Br3": -0.67, "Br4": -0.64, "Br5": -0.61}, "work_function_eV": {"clean": 2.93, "with_it": 3.81}, "d_band_centre_of_the_bonded_atoms_when_clean_eV": 1.38, "largest_move_of_a_slab_atom_Å": 0.06, "wavenumbers_cm-1": "24i 14i 6i 9 19 38 61 71 85 87 95 145 384 410 432", "structure_Å": "Br1 0.00 0.00 5.98; Si2 1.65 -0.74 4.63; Br3 1.73 0.67 2.79; Br4 1.18 -2.86 3.90; Br5 3.68 -0.70 5.59; Sc(s) 1.60 -0.28 0.06"}}, "notes": ["SiBr4* has no energy, as it relaxed to SiBr3* + Br*.", "Past the top further bonds part, to give SiBr2* + 2 Br*, so the path doesn't end at the equation's products, and any backward rate follows only from detailed balance."], "doubts": ["Some of these results are doubtful; see the notes after them."], "notes_on_the_results": {"doubts": ["On PET-MAD the molecule broke as it landed in 109 of 112 tries, so it probably also has a faster way to split than this one."]}, "run_times": ["a search for a fragment's poses with the learned potential PET-MAD (69 atoms): 1,029 s on 16 vCPUs (Intel Xeon).", "a search for a step's saddles with the learned potential PET-MAD (69 atoms): 3,256 s on 16 vCPUs (AMD EPYC).", "rev-vdW-DF2 search for a saddle and its ends in our DFT code, with the learned potential PET-MAD choosing the steps, 2 runs (69 atoms): 649 to 3,044 s each on 16 vCPUs (AMD EPYC, Intel Xeon).", "rev-vdW-DF2 relaxation of a slab in our DFT code (64 atoms): 66 s on 16 vCPUs (Intel Xeon).", "rev-vdW-DF2 single point on a slab in our DFT code, with a search for lower electronic states, 3 runs (64 to 69 atoms): 44 to 809 s each on 16 vCPUs (Intel Xeon).", "r²SCAN+rVV10 single point on a slab in our DFT code, with a search for lower electronic states, 2 runs (64 to 69 atoms): 113 to 309 s each on 16 vCPUs (AMD EPYC, Intel Xeon).", "optB88-vdW single point on a slab in our DFT code, with a search for lower electronic states, 2 runs (64 to 69 atoms): 57 to 135 s each on 16 vCPUs (Intel Xeon).", "RPBE single point on a slab in our DFT code, with a search for lower electronic states, 2 runs (64 to 69 atoms): 38 to 119 s each on 16 vCPUs (AMD EPYC, Intel Xeon).", "searches for saddles and their ends with a learned potential, and not DFT (69 atoms): 53 s on one shared H100.", "rev-vdW-DF2 relaxation of a held top in our DFT code, with the learned potential PET-MAD choosing the steps (69 atoms): 70 s on 16 vCPUs (AMD EPYC).", "rev-vdW-DF2 force constants of an adsorbate by finite differences in our DFT code (69 atoms): 777 s on 16 vCPUs (Intel Xeon)."]}